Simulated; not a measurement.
{"series": "Hf(cyclo[C(CH2)CHCHCHCH])* → Hf* + cyclo[C(CH2)CHCHCHCH]*, on the clean faces of conductors", "what_changes": "the face", "about": "These values are gathered from the members' own records, and the series may have further members that aren't given here. A pair of members is compared in the methods that have both. The methods disagree on it if two put it in opposite orders, each by more than any stated margin, and it's otherwise too close to tell if one is within that margin. Signs are counted likewise. A percentage is null where the mean size is within the margin. Agreement between methods doesn't show that they're right.", "quantities": [{"quantity": "the reaction's energy, in eV", "methods_and_checks": ["Plane-wave PAW DFT. rev-vdW-DF2 made the structures and vibrations, from starts that learned potentials proposed, and r²SCAN+rVV10, optB88-vdW and RPBE are single points on those structures. optB88-vdW is close kin to rev-vdW-DF2, so their agreement shows little, and RPBE has no dispersion, so it binds large fragments too weakly. A star marks what is adsorbed. Each fragment is alone in its cell on a clean face, where a film that grows is crowded and rough. Energies are electronic, with no zero-point energy unless they say so. Against 9 binding energies of H, O and small molecules on Ru, Rh and Ir, derived from measurements, the mean absolute error was 0.33 eV (29% of the mean size) in rev-vdW-DF2, 0.49 (43%) in r²SCAN+rVV10, 0.33 (29%) in optB88-vdW and 0.29 (25%) in RPBE. In rev-vdW-DF2, all of them were too strong. RPBE's error is mostly that of NH₃ and two alkanes, which it binds too weakly or not at all. In rev-vdW-DF2, 7 differences between them of over 0.2 eV (0.61 on average) were 25% off, and 100% had the right sign. So rev-vdW-DF2 missed our pass mark (0.2 eV and 25%, with differences under 50% off and 85% right in sign). Trends between faces are barely tested. No measured case had a halogen, a precursor or a large ligand, or was on Mo or a compound. In all 26 whole reactions that were checked against tabulated enthalpies (of metal halides, carbonyls and RuO₄), all four methods put the way from the gaseous precursor to the film too far uphill, by a mean 1.6 to 1.9 eV a molecule (47% to 57% of the mean size). Their spread doesn't show this error, and how it's shared among the steps is unknown."], "members": [{"member": "HfN(100)", "rev-vdW-DF2": 1.19, "r²SCAN+rVV10": 1.0, "optB88-vdW": 0.99, "RPBE": 1.6}, {"member": "HfSi(210)", "rev-vdW-DF2": 1.7, "r²SCAN+rVV10": 2.1, "optB88-vdW": 1.71, "RPBE": 2.04}], "agreement": {"margin": 0.05, "all methods but RPBE": {"on_each_member's_sign": {"agree": 2, "disagree": 0}, "on_each_pair's_order": {"agree": 1, "disagree": 0}}, "all methods": {"on_each_member's_sign": {"agree": 2, "disagree": 0}, "on_each_pair's_order": {"agree": 1, "disagree": 0}}, "r²SCAN+rVV10 against rev-vdW-DF2": {"on_each_member's_sign": {"agree": 2, "disagree": 0}, "on_each_pair's_order": {"agree": 1, "disagree": 0}, "mean_difference": 0.105, "mean_absolute_difference_as_percent_of_the_mean_size": 20.4, "mean_absolute_difference_in_changes_between_members_as_percent_of_their_mean_size": 115.7}, "optB88-vdW against rev-vdW-DF2": {"on_each_member's_sign": {"agree": 2, "disagree": 0}, "on_each_pair's_order": {"agree": 1, "disagree": 0}, "mean_difference": -0.095, "mean_absolute_difference_as_percent_of_the_mean_size": 7.3, "mean_absolute_difference_in_changes_between_members_as_percent_of_their_mean_size": 41.2}, "RPBE against rev-vdW-DF2": {"on_each_member's_sign": {"agree": 2, "disagree": 0}, "on_each_pair's_order": {"agree": 1, "disagree": 0}, "mean_difference": 0.375, "mean_absolute_difference_as_percent_of_the_mean_size": 26.0, "mean_absolute_difference_in_changes_between_members_as_percent_of_their_mean_size": 13.7}}}, {"quantity": "the barrier, as the rise from the reactants to the highest of them, the top and the products, in eV", "methods_and_checks": ["Plane-wave PAW DFT. rev-vdW-DF2 made the structures and vibrations, from starts that learned potentials proposed, and r²SCAN+rVV10, optB88-vdW and RPBE are single points on those structures. optB88-vdW is close kin to rev-vdW-DF2, so their agreement shows little, and RPBE has no dispersion, so it binds large fragments too weakly. A star marks what is adsorbed. Each fragment is alone in its cell on a clean face, where a film that grows is crowded and rough. Energies are electronic, with no zero-point energy unless they say so. Against 15 barriers of small molecules on Ru, Rh, Ir and NiAl, derived from measurements (three are those of functionals that match molecular beams, one of them RPBE), the mean absolute error was 0.41 eV (46% of the mean size) in rev-vdW-DF2, 0.50 (55%) in r²SCAN+rVV10, 0.35 (39%) in optB88-vdW and 0.16 (18%) in RPBE. On average rev-vdW-DF2 put the 7 from the gas 0.56 eV (77%) too low, the 5 splittings on the surface 0.29 eV (31%) too low and the 3 recombinations 0.28 eV (22%) too high. In rev-vdW-DF2, 29 differences between them of over 0.2 eV (0.87 on average) were 58% off, and 86% had the right sign. So rev-vdW-DF2 missed our pass mark (0.2 eV and 25%, with differences under 50% off and 85% right in sign). RPBE met it. Trends between faces are barely tested. No measured case had a halogen, a precursor or a large ligand, or was on Mo or a silicide. In all 26 whole reactions that were checked against tabulated enthalpies (of metal halides, carbonyls and RuO₄), all four methods put the way from the gaseous precursor to the film too far uphill, by a mean 1.6 to 1.9 eV a molecule (47% to 57% of the mean size). Their spread doesn't show this error, and how it's shared among the steps is unknown."], "members": [{"member": "HfN(100)", "rev-vdW-DF2": 1.75, "r²SCAN+rVV10": 1.62, "optB88-vdW": 1.56, "RPBE": 2.13}, {"member": "HfSi(210)", "rev-vdW-DF2": 2.76, "r²SCAN+rVV10": 3.17, "optB88-vdW": 2.7, "RPBE": 3.02}], "agreement": {"margin": 0.05, "all methods but RPBE": {"on_each_member's_sign": {"agree": 2, "disagree": 0}, "on_each_pair's_order": {"agree": 1, "disagree": 0}}, "all methods": {"on_each_member's_sign": {"agree": 2, "disagree": 0}, "on_each_pair's_order": {"agree": 1, "disagree": 0}}, "r²SCAN+rVV10 against rev-vdW-DF2": {"on_each_member's_sign": {"agree": 2, "disagree": 0}, "on_each_pair's_order": {"agree": 1, "disagree": 0}, "mean_difference": 0.14, "mean_absolute_difference_as_percent_of_the_mean_size": 12.0, "mean_absolute_difference_in_changes_between_members_as_percent_of_their_mean_size": 53.5}, "optB88-vdW against rev-vdW-DF2": {"on_each_member's_sign": {"agree": 2, "disagree": 0}, "on_each_pair's_order": {"agree": 1, "disagree": 0}, "mean_difference": -0.125, "mean_absolute_difference_as_percent_of_the_mean_size": 5.5, "mean_absolute_difference_in_changes_between_members_as_percent_of_their_mean_size": 12.9}, "RPBE against rev-vdW-DF2": {"on_each_member's_sign": {"agree": 2, "disagree": 0}, "on_each_pair's_order": {"agree": 1, "disagree": 0}, "mean_difference": 0.32, "mean_absolute_difference_as_percent_of_the_mean_size": 14.2, "mean_absolute_difference_in_changes_between_members_as_percent_of_their_mean_size": 11.9}}}]}